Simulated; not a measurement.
{"series": "IrH(PF3)2* → IrH(PF3)* + PF3*, on the clean faces of conductors", "what_changes": "the face", "about": "These values are gathered from the members' own records, and the series may have further members that aren't given here. A pair of members is compared in the methods that have both. The methods disagree on it if two put it in opposite orders, each by more than any stated margin, and it's otherwise too close to tell if one is within that margin. Signs are counted likewise. A percentage is null where the mean size is within the margin. Agreement between methods doesn't show that they're right.", "quantities": [{"quantity": "the reaction's energy, in eV", "methods_and_checks": ["Plane-wave PAW DFT. rev-vdW-DF2 made the structures and vibrations, from starts that learned potentials proposed, and r²SCAN+rVV10, optB88-vdW and RPBE are single points on those structures. optB88-vdW is close kin to rev-vdW-DF2, so their agreement shows little, and RPBE has no dispersion, so it binds large fragments too weakly. A star marks what is adsorbed. Each fragment is alone in its cell on a clean face, where a film that grows is crowded and rough. Energies are electronic, with no zero-point energy unless they say so. Against 9 binding energies of H, O and small molecules on Ru, Rh and Ir, derived from measurements, the mean absolute error was 0.33 eV (29% of the mean size) in rev-vdW-DF2, 0.49 (43%) in r²SCAN+rVV10, 0.33 (29%) in optB88-vdW and 0.29 (25%) in RPBE. In rev-vdW-DF2, all of them were too strong. RPBE's error is mostly that of NH₃ and two alkanes, which it binds too weakly or not at all. In rev-vdW-DF2, 7 differences between them of over 0.2 eV (0.61 on average) were 25% off, and 100% had the right sign. So rev-vdW-DF2 missed our pass mark (0.2 eV and 25%, with differences under 50% off and 85% right in sign). Trends between faces are barely tested. No measured case had a halogen, a precursor or a large ligand, or was on Mo or a compound. In all 26 whole reactions that were checked against tabulated enthalpies (of metal halides, carbonyls and RuO₄), all four methods put the way from the gaseous precursor to the film too far uphill, by a mean 1.6 to 1.9 eV a molecule (47% to 57% of the mean size). Their spread doesn't show this error, and how it's shared among the steps is unknown."], "members": [{"member": "Ir(111)", "rev-vdW-DF2": -0.07, "r²SCAN+rVV10": -0.16, "optB88-vdW": -0.07, "RPBE": -0.05}, {"member": "IrAl(110)", "rev-vdW-DF2": -0.42, "r²SCAN+rVV10": -0.54, "optB88-vdW": -0.41, "RPBE": -0.24}, {"member": "IrSi(011)", "rev-vdW-DF2": 0.04, "r²SCAN+rVV10": 0.22, "optB88-vdW": 0.02, "RPBE": 0.27}], "agreement": {"margin": 0.05, "all methods but RPBE": {"on_each_member's_sign": {"agree": 2, "disagree": 0, "too_close_to_tell": 1}, "on_each_pair's_order": {"agree": 3, "disagree": 0}}, "all methods": {"on_each_member's_sign": {"agree": 1, "disagree": 0, "too_close_to_tell": 2}, "on_each_pair's_order": {"agree": 3, "disagree": 0}}, "r²SCAN+rVV10 against rev-vdW-DF2": {"on_each_member's_sign": {"agree": 2, "disagree": 0, "too_close_to_tell": 1}, "on_each_pair's_order": {"agree": 3, "disagree": 0}, "mean_difference": -0.01, "mean_absolute_difference_as_percent_of_the_mean_size": 73.6, "mean_absolute_difference_in_changes_between_members_as_percent_of_their_mean_size": 65.2}, "optB88-vdW against rev-vdW-DF2": {"on_each_member's_sign": {"agree": 2, "disagree": 0, "too_close_to_tell": 1}, "on_each_pair's_order": {"agree": 3, "disagree": 0}, "mean_difference": -0.00333, "mean_absolute_difference_as_percent_of_the_mean_size": 5.7, "mean_absolute_difference_in_changes_between_members_as_percent_of_their_mean_size": 6.5}, "RPBE against rev-vdW-DF2": {"on_each_member's_sign": {"agree": 1, "disagree": 0, "too_close_to_tell": 2}, "on_each_pair's_order": {"agree": 3, "disagree": 0}, "mean_difference": 0.143, "mean_absolute_difference_as_percent_of_the_mean_size": 81.1, "mean_absolute_difference_in_changes_between_members_as_percent_of_their_mean_size": 45.7}}}, {"quantity": "the barrier, as the rise from the reactants to the highest of them, the top and the products, in eV", "methods_and_checks": ["Plane-wave PAW DFT. rev-vdW-DF2 made the structures and vibrations, from starts that learned potentials proposed, and r²SCAN+rVV10, optB88-vdW and RPBE are single points on those structures. optB88-vdW is close kin to rev-vdW-DF2, so their agreement shows little, and RPBE has no dispersion, so it binds large fragments too weakly. A star marks what is adsorbed. Each fragment is alone in its cell on a clean face, where a film that grows is crowded and rough. Energies are electronic, with no zero-point energy unless they say so. Against 15 barriers of small molecules on Ru, Rh, Ir and NiAl, derived from measurements (three are those of functionals that match molecular beams, one of them RPBE), the mean absolute error was 0.41 eV (46% of the mean size) in rev-vdW-DF2, 0.50 (55%) in r²SCAN+rVV10, 0.35 (39%) in optB88-vdW and 0.16 (18%) in RPBE. On average rev-vdW-DF2 put the 7 from the gas 0.56 eV (77%) too low, the 5 splittings on the surface 0.29 eV (31%) too low and the 3 recombinations 0.28 eV (22%) too high. In rev-vdW-DF2, 29 differences between them of over 0.2 eV (0.87 on average) were 58% off, and 86% had the right sign. So rev-vdW-DF2 missed our pass mark (0.2 eV and 25%, with differences under 50% off and 85% right in sign). RPBE met it. Trends between faces are barely tested. No measured case had a halogen, a precursor or a large ligand, or was on Mo or a silicide. In all 26 whole reactions that were checked against tabulated enthalpies (of metal halides, carbonyls and RuO₄), all four methods put the way from the gaseous precursor to the film too far uphill, by a mean 1.6 to 1.9 eV a molecule (47% to 57% of the mean size). Their spread doesn't show this error, and how it's shared among the steps is unknown."], "members": [{"member": "Ir(111)", "note": "On a rigid slab the saddle has no imaginary mode, so its lowest one is left out of the rates.", "rev-vdW-DF2": 0.41, "r²SCAN+rVV10": 0.34, "optB88-vdW": 0.41, "RPBE": 0.63}, {"member": "IrAl(110)", "note": "On the lowest proposed path DFT couldn't converge this step's saddle, so the barrier is only an estimate, which may be too high or too low.", "r²SCAN+rVV10": 1.0, "optB88-vdW": 0.93, "RPBE": 1.28}, {"member": "IrSi(011)", "rev-vdW-DF2": 1.28, "r²SCAN+rVV10": 1.74, "optB88-vdW": 1.14, "RPBE": 1.43}]}]}